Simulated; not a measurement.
{"formula": "C14H12CdO7", "space_group": "Ima2", "property": "spin–orbit splittings at the band edges", "method": {"name": "r²SCAN with spin–orbit coupling", "program": "dft", "known_error": "In our tests on 11 semiconductors with no atom heavier than tellurium, r²SCAN's split-off energies were typically 5% under the measured ones (in Carrier and Wei, arXiv:cond-mat/0403409), while its gaps are usually too narrow, and its spin splittings have had only one test against measurement (Sakano et al., arXiv:1205.3005)."}, "notes": ["The bands, and so the gap, were made self-consistent with spin–orbit coupling, with no atom moved.", "Coordinates of k are in the reciprocal axes of the conventional cell.", "The remaining notes are on the crystal's structure and ground state.", "The gap in r²SCAN+rVV10 is typically 20 to 30% too narrow, by our tests."], "caution": "The crystal's structure or ground state is in some doubt; see the notes after the results.", "values": {"r²SCAN_gap_without_the_coupling_eV": 3.52, "r²SCAN_gap_with_the_coupling_eV": 3.52, "valence_top_at": "near k = (0.08, 0, 0.42)", "conduction_bottom_at": "near k = (1, 0, 0.33)", "valence_spin_splitting_meV": 0, "conduction_spin_splitting_meV": 0}, "structure": {"cell": {"a": 30.715, "b": 7.669, "c": 5.666}, "sites": [["Cd", "4b", 0.25, 0.0579, -0.0045], ["H", "8c", 0.0187, 0.1455, 0.1463], ["H", "8c", 0.0676, 0.6389, 0.2428], ["H", "8c", 0.0935, 0.1576, 0.9796], ["H", "8c", 0.1426, 0.6185, 0.0792], ["H", "8c", 0.2253, 0.7269, 0.8171], ["H", "8c", 0.2249, 0.0941, 0.5187], ["C", "8c", 0.0392, 0.0008, 0.4536], ["C", "8c", 0.0457, 0.0845, 0.2379], ["C", "8c", 0.0737, 0.5754, 0.0752], ["C", "8c", 0.0874, 0.0917, 0.1454], ["C", "8c", 0.1153, 0.5644, 0.9828], ["C", "8c", 0.1225, 0.0187, 0.2668], ["C", "8c", 0.1671, 0.0327, 0.1693], ["O", "4a", 0, 0, 0.5704], ["O", "4b", 0.25, 0.1501, 0.5977], ["O", "4b", 0.25, 0.6946, 0.2938], ["O", "8c", 0.1736, 0.0931, 0.9668], ["O", "8c", 0.199, 0.5204, 0.7983]], "relaxed_in": "r²SCAN+rVV10", "starting_structure": "a measured one from the Crystallography Open Database"}, "ground_state": {"method": "r²SCAN+rVV10", "program": "dft", "energy_above_hull_meV_per_atom": 166, "magnetic_order": "none"}, "notes_on_the_results": {"notes": ["Without the coupling, neither edge is a threefold level that lies clear of the other bands, so no split-off energy is given.", "Spins at the valence edge: the band's two branches lie within 1 meV of each other. The edge lies 0.126 Å⁻¹ from the zone-boundary point k = (0.5, 0, 0.5), where time reversal makes them meet, and 6.4 meV higher than the band there. That is more than the splitting, so the edge has been moved by something else, and no linear coefficient describes it.", "Spins at the conduction edge: the band's two branches lie within 1 meV of each other. The edge is a valley away from the k-points at which time reversal makes them meet, so it has no linear coefficient.", "The remaining notes are on the crystal's structure and ground state.", "Its volume ends 5% smaller than in the measured structure from which it began."]}, "run_times": {"this_property": ["r²SCAN single point (68 atoms, 15 k-points): 36 s on 4 vCPUs (AMD EPYC).", "r²SCAN single point (68 atoms, 64 k-points): 26 s on 16 vCPUs (AMD EPYC).", "r²SCAN single point with band energies, 2 runs (68 atoms, 15 k-points): 31 s (bands at 36 k-points) and 32 s (bands at 40 k-points) on 16 vCPUs (AMD EPYC).", "r²SCAN+SOC single point with band energies (68 atoms, 15 k-points, with a search for the band edges over many further k-points): 2.3 min on 16 vCPUs (AMD EPYC).", "Together these used 63 vCPU-minutes."]}}